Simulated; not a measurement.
{"formula": "Sr2Zn", "space_group": "I4/mmm", "property": "Bader charges", "method": {"name": "r²SCAN, with Bader's analysis of the density", "program": "our DFT code", "known_error": "In our tests on over 100 crystals, our DFT code's and VASP's mean charges of an element differed by 0.01 e in the median, and by about 0.3 e at most, in perchlorates, where our DFT code's match a calculation with all the electrons."}, "notes": ["A Bader charge is not an oxidation state: in a salt it's usually smaller, and in an alloy it also counts how the atoms share the space.", "Our own script averages the atoms' charges, and gives any maximum of the density on a bond between two like atoms of a non-metal or metalloid to those atoms.", "Electrons between the atoms, as in an electride, count as an atom's unless the density has a maximum there."], "caution": "The crystal's structure or ground state is in some doubt; see the notes after the results.", "values": {"mean_charges_e": {"Sr": 0.97, "Zn": -1.94}, "mean_basin_volumes_Å3": {"Sr": 30.5, "Zn": 51.1}}, "structure": {"cell": {"a": 3.953, "c": 14.363}, "sites": [["Sr", "4e", 0, 0, 0.3698], ["Zn", "2a", 0, 0, 0]], "relaxed_in": "r²SCAN", "starting_structure": "a calculated one from the Open Quantum Materials Database"}, "ground_state": {"method": "r²SCAN", "program": "our DFT code", "energy_above_hull_meV_per_atom": 5, "magnetic_order": "none"}, "notes_on_the_results": {"notes": ["The remaining notes are on the crystal's structure and ground state.", "Learned potentials relaxed some other structures of this formula and put them higher, and DFT didn't calculate them, so one may still be lower."]}, "run_times": {"this_property": ["Our DFT code, r²SCAN single point with Bader charges (3 atoms, 1,944 k-points): 12 s on 4 vCPUs (AMD EPYC)."]}}